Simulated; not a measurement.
{"film": "amorphous In–Ga oxide (In:Ga = 1:5)", "defect": "one added H", "method": "Plane-wave PAW DFT in VASP 6.6.1, with the potentials In_d, Ga_d_GW, Zn, O and H, at 450 eV, in a periodic amorphous cell of about 72 metal atoms, made self-consistent at the one k-point (¼, ¼, ¼). Each run begins with a rough one in PBEsol, which in a charged cell gives a BRMIX warning, as it starts from neutral atoms. Every run is a single point at a structure that r²SCAN relaxed in our DFT code, in a cell that a learned potential had quenched. A defect's structure is a minimum from a search about one site. It needn't be the lowest there, nor its charge the stable one. The cell has one defect for about 100 O, and a uniform background cancels any charge. Its O are matched to the perfect film's by the least movement, which also names any vacant site, and a distance from the defect is from the nearest of that site and its H. The O K edge is the absorption of X-rays by one O's 1s electron, in the dipole approximation, as the mean of three polarisations. The cell is made self-consistent, without spin, with a whole 1s electron or half of one taken from that O and from the cell, in the meta-GGA r²SCAN or LAK. With that density held, the empty levels are found at four special k-points. A line's energy is its level, plus the cost in total energy of the whole hole in the same functional, plus one constant for each method, which puts crystalline ZnO's highest peak at 537.6 eV, the median of seven published spectra, which span 1.1 eV. Lines are Gaussians, 1 eV wide at half height, and there are no vibrations or excitations of a second electron. Everything is for 528 to 548 eV. The edge is where the cross-section first reaches 0.25 Mb, the mean energy is weighted by it, and a peak is a maximum that stands out by 3% of the highest. An initial-state shift is the depth of r²SCAN's 1s level with no hole, less the mean in the perfect cell. For that, the levels of the half of the atoms that lie furthest from the defect are aligned with the perfect cell's. The O is the hydroxyl's, or at a vacancy the one within 4 Å whose level the vacancy changes most, up or down. It's compared with the O at the same site of the perfect film. A film's spectrum would be the mean over all its O. The initial-state shifts aren't corrected for the charged defect's periodic images or background. In, Ga and Zn count as bonded to O within 2.65, 2.35 and 2.5 Å, and to H within 2.45, 2.2 and 2.25, and H to O within 1.3.", "film's_making": "The film is modelled by 8 cubic, periodic and stoichiometric cells of 180 atoms, with no surface and no hydrogen of their own. A learned potential cooled each from a melt, at 10 K/ps from 1,900 to 700 K, at no pressure. r²SCAN relaxed the cells to zero pressure, though a cube keeps a shear stress of about 1 GPa, and aged them: it put a vacancy (neutral, and +2) or a proton at each O, or a hydride beside each metal atom, relaxed, undid that and relaxed again, and kept any form that was over 0.04 eV lower with no O–O or metal–metal bond. A wider search can still find lower ones. A sputtered or ALD film isn't made so, and its structure may differ.", "known_errors": "At three sites in r²SCAN with a whole hole, a 3×3×3 mesh in place of the four k-points changed the cross-section by 1% on average, and moved the edge and peaks by at most 0.1 eV, though a faint peak can come or go. No larger cell was tried, and no second code has repeated a spectrum.", "lab_check": "Six measured peaks of crystalline β-Ga₂O₃, In₂O₃ and Mg(OH)₂ were compared with our nearest ones. On the scale that we had fixed beforehand, from the highest peaks of ZnO and MgO, r²SCAN's with a whole hole were 1.0 eV off on average, or 30% of the peaks' spacing, which misses our bar of 15%. That matched different peaks of MgO, so after seeing the spectra we set the scale here on ZnO alone. On it the miss is 0.5 eV (15%) with a whole hole in either functional, which is no fresh test. Half a hole does as well on the oxides, but gives no separate first peak in the hydroxide. The heights weren't checked, and we found no measured spectrum of a film like these or of a defect.", "series": "O K edges: added H atoms in amorphous In–Ga oxide (In:Ga = 1:5)", "cell": {"name": "cell 7, site 123", "atoms_with_no_defect": "In12 Ga60 O108", "side_Å": 12.94, "film's_density_g/cm³": 5.5}, "charge": "+1", "hydrogen_is": "a hydroxyl", "atoms_within_4_Å_of_the_defect_or_described_below,_by_their_numbers_in_this_cell,_xyz_in_Å": "H 180: 0.00 0.00 0.00; O 103: -0.65 -0.21 -0.69; O 170: 1.70 0.70 1.19; O 123: -0.78 1.65 1.41; Ga 49: 2.06 -1.11 0.93; In 0: -2.46 0.54 0.55; Ga 44: 0.99 2.34 0.46; In 7: 0.18 0.99 -2.39; O 157: 1.56 -2.03 -0.56; Ga 70: -0.04 -2.07 -1.68; O 163: 0.63 -1.50 2.15; O 152: -0.12 2.64 -1.11; Ga 28: -0.90 -2.39 1.43; O 108: -2.20 -1.19 1.88; O 73: -1.22 -2.91 -0.29; In 1: 0.62 0.49 3.11; O 164: 0.83 -0.93 -2.95; O 95: -1.71 -2.03 -2.65; O 143: 2.62 2.65 -0.44; O 173: -3.64 -0.74 -0.70; O 155: -3.08 2.19 -0.56", "O": "atom 103", "is": "a hydroxyl's O", "neighbours_(and_how_many_O_each_metal_has)": "Ga at 2.19 Å (6 O), In at 2.25 Å (5 O), In at 2.31 Å (6 O); H at 0.971 Å", "from_the_defect_Å": 0.97, "in_the_perfect_film": "Ga at 1.98 Å (6 O), In at 2.11 Å (5 O), In at 2.12 Å (5 O)", "moved_from_there_Å": 0.13, "initial-state_shift_in_r²SCAN_eV": 1.03, "of_which_the_change_from_the_perfect_film_eV": 1.68, "absorption_in_the_perfect_film": {"cross-section_in_Mb_at_every_0.5_eV_from_528_eV": {"r²SCAN, whole hole": "0.00 0.00 0.00 0.00 0.00 0.03 0.11 0.27 0.51 0.75 0.67 0.54 0.57 0.67 0.77 0.84 0.88 0.84 0.80 0.77 0.77 0.73 0.61 0.57 0.63 0.69 0.68 0.59 0.45 0.33 0.28 0.32 0.34 0.30 0.28 0.29 0.29 0.30 0.31 0.34 0.36", "r²SCAN, half a hole": "0.00 0.00 0.00 0.00 0.02 0.08 0.16 0.29 0.54 0.73 0.66 0.59 0.58 0.63 0.72 0.84 0.96 0.97 0.93 0.92 0.97 0.88 0.75 0.74 0.81 0.89 0.88 0.78 0.60 0.44 0.42 0.45 0.40 0.35 0.35 0.35 0.33 0.33 0.35 0.37 0.38", "LAK, whole hole": "0.00 0.00 0.00 0.00 0.01 0.04 0.13 0.28 0.50 0.73 0.64 0.54 0.57 0.64 0.74 0.84 0.86 0.80 0.76 0.73 0.75 0.73 0.61 0.55 0.59 0.65 0.66 0.57 0.45 0.34 0.28 0.31 0.34 0.30 0.28 0.29 0.30 0.29 0.30 0.33 0.35"}, "peaks_in_eV_(and_Mb)": {"r²SCAN, whole hole": "532.6 (0.76), 536.0 (0.88), 540.7 (0.70), 543.9 (0.34)", "r²SCAN, half a hole": "532.5 (0.73), 536.3 (0.97), 538.0 (0.97), 540.7 (0.90), 543.4 (0.45)", "LAK, whole hole": "532.6 (0.73), 535.8 (0.87), 540.8 (0.67), 544.0 (0.34)"}, "edge_eV": {"r²SCAN, whole hole": 531.44, "r²SCAN, half a hole": 531.38, "LAK, whole hole": 531.42}, "mean_energy_eV": {"r²SCAN, whole hole": 538.4, "r²SCAN, half a hole": 538.66, "LAK, whole hole": 538.4}}, "absorption_with_the_defect": {"cross-section_in_Mb_at_every_0.5_eV_from_528_eV": {"r²SCAN, whole hole": "0.00 0.00 0.00 0.00 0.00 0.00 0.00 0.00 0.01 0.05 0.15 0.30 0.50 0.83 1.21 1.39 1.37 1.18 0.97 0.76 0.74 0.87 0.89 0.77 0.67 0.62 0.55 0.55 0.62 0.62 0.57 0.49 0.39 0.29 0.24 0.27 0.34 0.36 0.33 0.31 0.32", "r²SCAN, half a hole": "0.00 0.00 0.00 0.00 0.00 0.00 0.00 0.00 0.01 0.04 0.12 0.23 0.39 0.63 0.74 0.76 0.90 1.10 1.18 1.05 1.03 1.18 1.19 1.05 0.94 0.80 0.68 0.74 0.84 0.84 0.77 0.67 0.50 0.37 0.34 0.40 0.43 0.40 0.38 0.38 0.37", "LAK, whole hole": "0.00 0.00 0.00 0.00 0.00 0.00 0.00 0.00 0.01 0.05 0.16 0.29 0.46 0.76 1.20 1.45 1.41 1.16 0.95 0.78 0.72 0.81 0.84 0.75 0.67 0.62 0.56 0.52 0.57 0.61 0.58 0.51 0.41 0.32 0.26 0.26 0.30 0.35 0.33 0.31 0.32"}, "peaks_in_eV_(and_Mb)": {"r²SCAN, whole hole": "535.7 (1.41), 538.8 (0.90), 542.2 (0.63), 546.4 (0.36)", "r²SCAN, half a hole": "536.9 (1.19), 538.8 (1.22), 542.2 (0.85), 545.9 (0.43)", "LAK, whole hole": "535.7 (1.47), 538.8 (0.85), 542.5 (0.61)"}, "edge_eV": {"r²SCAN, whole hole": 533.36, "r²SCAN, half a hole": 533.59, "LAK, whole hole": 533.36}, "mean_energy_eV": {"r²SCAN, whole hole": 539.08, "r²SCAN, half a hole": 539.8, "LAK, whole hole": 539.08}}, "change_from_the_perfect_film_eV": {"edge": {"r²SCAN, whole hole": 1.92, "r²SCAN, half a hole": 2.21, "LAK, whole hole": 1.94}, "mean energy": {"r²SCAN, whole hole": 0.69, "r²SCAN, half a hole": 1.15, "LAK, whole hole": 0.69}}, "run_times": ["r²SCAN ground state, with core levels and field gradients, in VASP, 2 runs (180 to 181 atoms): 568 to 710 s each on 16 vCPUs (AMD EPYC, Intel Xeon).", "r²SCAN single point with a core hole, and its absorption at that density, in VASP, 2 runs (180 to 181 atoms): 2,103 to 3,686 s each on 16 vCPUs (AMD EPYC).", "r²SCAN single point with half a core hole, and its absorption at that density, in VASP, 2 runs (180 to 181 atoms): 2,144 to 2,795 s each on 16 vCPUs (AMD EPYC, Intel Xeon).", "LAK single point with a core hole, and its absorption at that density, in VASP, 2 runs (180 to 181 atoms): 2,826 to 2,956 s each on 16 vCPUs (AMD EPYC).", "LAK ground state, with core levels and field gradients, in VASP, 2 runs (180 to 181 atoms): 754 to 835 s each on 16 vCPUs (AMD EPYC, Intel Xeon)."]}